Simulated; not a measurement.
{"formula": "NaAcW2O8", "space_group": "I-4", "property": "refractive index and optical absorption", "method": {"name": "r²SCAN by independent particles, moved to HSE06's gap, without excitons, local fields, phonons or spin–orbit coupling", "program": "dft", "known_error": "In our tests on 54 crystals with direct gaps over 1.2 eV, it missed the refractive index measured below the gap by 3% on average, while Abbe numbers were about a quarter too high, and absorption near the edge was often only half the measured."}, "notes": ["If p, d or f levels of W form a band edge, spin–orbit coupling mixes them, which can brighten a weak or forbidden transition, though not one that parity forbids, and can shrink the spread between polarisations.", "The onsets share the error of HSE06's gap. In our tests on 35 oxides of early transition metals to which it gave over 4 eV, HSE06's gap was always wider than the measured one, mostly an edge of absorption, by 1.0 eV on average.", "The remaining notes are on the crystal's structure and ground state.", "In a wide-gap oxide of Ti, V, Nb, Ta, Mo or W, the gap in r²SCAN is typically 0 to 15% below the measured edge of absorption, by our tests."], "caution": "Some of these results are doubtful; see the notes after them.", "values": {"refractive_index_at_long_wavelengths": 1.93, "electronic_permittivity": 3.73, "refractive_index_at_589_nm": 1.97, "refractive_index_at_589_nm_by_polarisation": {"across c": 1.98, "along c": 1.94}, "birefringence_at_long_wavelengths": 0.033, "birefringence_at_589_nm": 0.035, "abbe_number": 39, "onset_of_direct_absorption_at_1_per_μm_eV": 6.02, "onset_above_band_gap_eV": 0.08, "onset_of_direct_absorption_at_10_per_μm_eV": 6.28, "direct_absorption_at_589_nm_per_μm": 0, "efficiency_of_an_ideal_solar_cell_0.5_μm_thick_by_direct_absorption_percent": 0.0}, "structure": {"cell": {"a": 5.454, "c": 11.811}, "sites": [["Na", "2a", 0, 0, 0], ["Ac", "2c", 0, 0.5, 0.25], ["W", "2b", 0, 0, 0.5], ["W", "2d", 0, 0.5, 0.75], ["O", "8g", 0.1426, 0.2299, 0.4151], ["O", "8g", 0.1406, 0.7362, 0.8324]], "relaxed_in": "r²SCAN", "starting_structure": "a calculated one from the Alexandria database"}, "ground_state": {"method": "r²SCAN", "program": "dft", "energy_above_hull_meV_per_atom": 0, "magnetic_order": "none"}, "notes_on_the_results": {"notes": ["Every transition is moved up by 1.09 eV, which makes the least direct gap 5.99 eV, as in HSE06. The band gap in HSE06 is 5.94 eV, and without phonons nothing is absorbed between the two.", "The transition across r²SCAN's least direct gap, at Γ, is weak: its Kane energy 2|p|²/m is 0.04 eV, as a mean over polarisations (0.05 across c and 0.00 along c). That is summed over the 2 transitions within about 0.03 eV of the lowest. The first transition at that point whose mean Kane energy is 1 eV or more lies 0.62 eV higher.", "Some polarisation reaches 1 per μm at 6.00 eV, and at 6.12 eV all of them do, a spread of 0.11 eV. By axis, it is first reached at 6.00 eV across c and 6.12 eV along c.", "Up to 13 eV, the mean ε₂, smoothed by 0.1 eV, has peaks of 7.0 at 6.8 eV, 5.2 at 9.5 eV and 5.5 at 10.2 eV.", "Spin–orbit coupling, which is left out, narrows the least direct gap by 0.06 eV, and may move the onsets by as much."]}, "run_times": {"this_property": ["HSE06 single point with band energies (12 atoms, 32 k-points, bands at 3 k-points): 33 s on 16 vCPUs (Intel Xeon).", "r²SCAN single point with independent-particle optics, 2 runs (12 atoms, 5×5×5 k-mesh): 30 s (1 k-point for the optics, 46 empty bands) and 3.9 min (60 empty bands, k·p interpolation between the k-points) on 4 vCPUs (Intel Xeon).", "Together these used 26 vCPU-minutes."]}}